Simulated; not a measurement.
{"formula": "Sc3MgRh", "space_group": "C2/m", "property": "a calculation that gave no result", "of": {"calculation": "magnetocrystalline anisotropy", "settings": {"functional": "r2SCAN", "self-consistent": false}}, "method": {"name": "magnetocrystalline anisotropy, for the crystal as relaxed in r²SCAN", "program": "dft"}, "notes": ["The remaining notes are on the crystal's structure and ground state.", "r²SCAN can give a metal moments that are too large, or that the real one lacks, and can choose the wrong order."], "caution": "The crystal's structure or ground state is in some doubt; see the notes after the results.", "structure": {"cell": {"a": 17.554, "b": 3.337, "c": 7.35, "beta": 102.45}, "sites": [["Sc", "4i", 0.0015, 0, 0.2084], ["Sc", "4i", 0.183, 0, 0.879], ["Sc", "4i", 0.1925, 0, 0.313], ["Mg", "4i", 0.4023, 0, 0.4541], ["Rh", "4i", 0.4042, 0, 0.9434]], "relaxed_in": "r²SCAN", "starting_structure": "a calculated one from the Alexandria database"}, "ground_state": {"method": "r²SCAN", "program": "dft", "energy_above_hull_meV_per_atom": 40, "magnetic_order": "ferromagnetic", "kind_of_order_is_decided_in_this_method": false}, "notes_on_the_results": {"notes": ["The anisotropy is not settled, since the spins' response to spin–orbit coupling could not be solved.", "The remaining notes are on the crystal's structure and ground state.", "The magnetic order is undecided, since the lowest states are too close to rank with confidence."]}, "run_times": {"this_calculation": ["r²SCAN single point with force-theorem magnetic anisotropy, stopped by an error (10 atoms, 225 k-points, spin-polarised): 48 s on 16 vCPUs (AMD EPYC)."]}}